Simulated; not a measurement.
{"formula": "Ti3Cu3O", "space_group": "Fd-3m", "property": "phonon-limited electrical resistivity", "method": {"name": "An attempt at harmonic phonons and their coupling to each spin's electrons by linear response in PBEsol, without spin–orbit coupling", "program": "dft", "known_error": "It leaves out magnons and disorder of the spins, and in our tests it gave 0.24 to 0.79 times the measured resistivities of seven magnets that are ordered at 300 K, and Fe's current a polarisation of 21%, against 77% measured in a film (arXiv:2412.20531)."}, "notes": ["It's in PBEsol since the DFT code's linear response in r²SCAN doesn't take magnets.", "The remaining notes are on the crystal's structure and ground state.", "r²SCAN binds monovalent Cu in oxides too weakly against divalent Cu and the metal, by about 0.1 eV for each Cu atom in our test against measurement. So it makes Cu₂O unstable against CuO and Cu, though the real one is stable."], "caution": "The crystal's structure or ground state is in some doubt; see the notes after the results.", "values": {"resistivity_300K_microohm_cm": null}, "structure": {"origin_choice": 2, "cell": {"a": 11.167}, "sites": [["Ti", "48f", 0.4389, 0.125, 0.125], ["Cu", "16c", 0, 0, 0], ["Cu", "32e", 0.2087, 0.2087, 0.2087], ["O", "16d", 0.5, 0.5, 0.5]], "relaxed_in": "r²SCAN", "starting_structure": "a measured one from the Crystallography Open Database"}, "ground_state": {"method": "r²SCAN", "program": "dft", "energy_above_hull_meV_per_atom": 5, "magnetic_order": "ferromagnetic"}, "notes_on_the_results": {"notes": ["No value is given. PBEsol loses its moments, so the response would be of another state than the ground state's. Either state may be the real one.", "The remaining notes are on the crystal's structure and ground state.", "DFT often gives a metal weak moments that the real one lacks, so this one's may not be real."]}, "run_times": {"this_property": ["PBEsol single point, 2 runs (28 atoms): 21 s (3×3×3 k-mesh, spin-polarised) and 31 s (7×7×7 k-mesh) on 4 vCPUs (AMD EPYC).", "PBEsol single point (28 atoms, 7×7×7 k-mesh, spin-polarised): 23 s on 16 vCPUs (AMD EPYC).", "PBEsol relaxation (28 atoms, 5×5×5 k-mesh, 6 steps): 11 s on 16 vCPUs (AMD EPYC).", "Together these used 13 vCPU-minutes."]}}